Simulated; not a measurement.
{"property": "adsorption energy", "adsorbate": "AlEt3", "adsorbate_name": "triethylaluminium", "adsorbate_formula": "C6H15Al", "surface": "bare anatase TiO₂(101)", "series": ["Adsorption of compounds of Al on bare anatase TiO₂(101), changing the ligands", "Adsorption of AlEt3 on bare oxides, changing the oxide"], "definition": "The energy of the slab with one adsorbate, less those of the relaxed clean slab and the free adsorbate, so that a negative one means binding. It has no zero-point, thermal or spin–orbit term.", "method": "Plane-wave PAW DFT, with a dipole correction and Gaussian smearing of 0.01 eV, extrapolated to none. r²SCAN+rVV10 relaxed the slabs at a cutoff of 570 eV with the Γ point. rev-vdW-DF2, RPBE-D3, HSE06-D3 and ωB97M-V are self-consistent single points on those structures, at 510 eV (570 for ωB97M-V). D3 is the dftd3 library's, with zero damping for RPBE and Becke–Johnson damping for HSE06. The free adsorbate is in a box, at Γ, relaxed from a conformer that the learned potential OrbMol chose. The DFT code's cutoffs are the middle of a smooth edge, and its single points have its search for lower electronic states. The slab's runs have no spin, and that with the adsorbate was tested for a magnetic state.", "slab": "The slab was cut from the bulk crystal, with 4 corrugated layers, of which the lowest is held. Its back is bare and relaxed. Its cell has 96 O and 48 Ti, and one adsorbate on one side, which is 0.86 per nm².", "search": "The learned potential PET-MAD with D3 and another learned potential proposed poses from 240 starts and 48 further moves. DFT took a few steps in 13 trials, and went on to relax 6. The search was for the whole molecule, and didn't look for its reactions, whose products may lie much lower. Starts were put in contact, so a barrier may lie between the gas and a structure here.", "known_errors": "Against 25 measured energies of small molecules on bare MgO, TiO₂ and ZnO, r²SCAN+rVV10 passed our check. It missed them by 0.12 eV on average (20% of their mean), always binding too strongly, and changes between like cases by 0.08 eV (23%). The other methods' errors in the energies were 9% in rev-vdW-DF2, 17% in RPBE-D3, 24% in HSE06-D3 and 19% in ωB97M-V. None of those adsorbates had Al, so this case counts as unchecked. In 76 adsorptions of molecules on silicon and, less often, its oxide and nitride, mostly weak ones, the mean differences from our values corrected to CCSD(T) were 8% (0.05 eV) for r²SCAN+rVV10, 10% for rev-vdW-DF2, 12% for ωB97M-V, 15% for RPBE-D3 and 17% for HSE06-D3. In 70 random cases, two searches that were at least as thorough as this one differed by over 0.05 eV in five (by up to 1.2 eV, or about 50%), and in a sixth only one of them found a minimum with the molecule whole. So a lower structure is missed in a few per cent or more. In 25 cases, 1.3 to 2 times the area moved the energy by 0.02 eV on average (1%), and 0.19 at most. In 27 cases on nine crystalline faces, a slab half as thick again moved it by 0.01 eV on average (1%) and 0.08 at most, but on rutile TiO₂(110) the thickness moved it by up to 0.3 eV (12%).", "notes": ["The energies count from a single molecule, but its vapour can be largely dimers or larger clusters, from which it would bind less strongly."], "doubts": ["Some of these results are doubtful; see the notes after them."], "adsorption_energy_eV": {"r²SCAN+rVV10": -2.02, "rev-vdW-DF2": -1.67, "RPBE-D3": -1.77, "HSE06-D3": -2.17, "ωB97M-V": -1.95}, "agreement": "The 5 functionals agree on the sign. They span 0.50 eV, or 25% of r²SCAN+rVV10's value.", "lower_product_from_another_start": {"about": "So in r²SCAN+rVV10 the whole adsorbate is at best metastable. The barrier to this wasn't calculated and may be high, and other products may lie lower.", "mesh": "This state may have a partly filled band, so it and the clean slab also had single points with a Γ-centred 3×3 mesh. Those raise its energy in r²SCAN+rVV10 by 0.23 eV (8% of the first value), and give the values here. A rise from filling a band belongs to this coverage, and would be smaller for a more dilute adsorbate.", "binding": "It is split into C4H10Al (bonded to the surface's O and Ti) and C2H5 (bonded to the surface's O). Within the adsorbate 1 Al–C bond opened.", "energy_from_the_same_zero_eV": {"r²SCAN+rVV10": -2.5, "rev-vdW-DF2": -2.29, "RPBE-D3": -2.15, "HSE06-D3": null, "ωB97M-V": null}, "why_null": {"HSE06-D3": "It was run only on the first mesh, which is too coarse for this state.", "ωB97M-V": "This state may have a partly filled band, which a hybrid with full exchange at long range doesn't suit."}, "the_same_on_the_first_mesh_which_is_too_coarse_eV": {"r²SCAN+rVV10": -2.73, "rev-vdW-DF2": -2.51, "RPBE-D3": -2.37, "HSE06-D3": -2.4, "ωB97M-V": null}}, "log10_of_the_desorption_rate_per_s": {"about": "Only an estimate, which takes the binding energy for the barrier. Its prefactor of 1e16 per second is assumed, and could be off by two or three powers of ten. Each 0.1 eV of error in the energy is about another, and r²SCAN+rVV10 mostly binds too strongly, so the true rate is probably higher, and may lie outside the range. A reaction may come first.", "150 °C": {"r²SCAN+rVV10": -8, "range_over_the_functionals": [-10, -4]}, "300 °C": {"r²SCAN+rVV10": -2, "range_over_the_functionals": [-3, 1]}}, "in_r²SCAN+rVV10": {"geometry": {"about": "A bond here is a distance within 0.4 Å of the sum of two covalent radii, or 0.3 Å with H.", "binding": "Its Al is bonded to 1 O of the surface; 1 of its C is bonded to 1 Ti of the surface; 1 of its H is bonded to 1 Ti of the surface.", "bonds_to_the_surface": {"adsorbate Al (which had bonds to 3 C) to surface O (which had bonds to 2 Ti)": {"ang": [1.82], "bond_index_ICOBI": [0.51]}, "adsorbate C (which had bonds to 1 C, 2 H and 1 Al) to surface Ti (which had bonds to 5 O)": {"ang": [2.46], "bond_index_ICOBI": [0.32]}, "adsorbate H (which had bonds to 1 C) to surface Ti (which had bonds to 5 O)": {"ang": [2.2], "bond_index_ICOBI": [0.04]}}, "height_of_its_lowest_C_over_the_outermost_O_ang": 1.66, "its_most_changed_bonds_free_and_adsorbed_ang": {"Al–C": [[1.963, 2.105], [1.963, 1.978], [1.963, 1.975]]}, "angles_free_and_adsorbed_deg": {"at its bonded Al": [[119.9, 120.0, 120.1], [111.1, 113.7, 116.9]]}, "largest_move_in_the_slab_but_for_H_ang": {"O": 0.17}, "shortest_distance_to_its_periodic_images_ang": 3.8}, "parts_of_the_energy_eV": {"straining_the_slab": 0.5, "straining_the_adsorbate": 0.82, "between_its_periodic_images_without_the_slab": -0.01, "joining_the_two_in_those_shapes": -3.33}, "rVV10's_term_within_the_whole_eV": -0.62, "bader_charges_e": {"net_on_the_adsorbate's_atoms": 0.24, "at_its_closest_bonds_before_and_after": {"adsorbate Al (which had bonds to 3 C)": [2.32, 2.41], "surface O (which had bonds to 2 Ti)": [-1.04, -1.33], "adsorbate C (which had bonds to 1 C, 2 H and 1 Al)": [-0.7, -0.67], "adsorbate H (which had bonds to 1 C)": [-0.03, -0.02]}}, "dipole_of_the_free_adsorbate_debye": 0.01, "shift_of_the_vacuum_level_on_adsorption_eV": -0.08, "other_relaxed_structures_on_the_first_mesh": [{"binding": "Its Al is bonded to 1 O of the surface; 1 of its C is bonded to 1 Ti of the surface; 1 of its H is bonded to 1 Ti of the surface.", "closest_bonds": ["adsorbate Al (which had bonds to 3 C) to surface O (which had bonds to 2 Ti), 1.82 Å", "adsorbate C (which had bonds to 1 C, 2 H and 1 Al) to surface Ti (which had bonds to 5 O), 2.43 Å"], "energy_from_the_same_zero_eV": -1.94}, {"binding": "Its Al is bonded to 1 O of the surface.", "closest_bonds": ["adsorbate Al (which had bonds to 3 C) to surface O (which had bonds to 2 Ti), 1.91 Å"], "energy_from_the_same_zero_eV": -1.93}], "structure": {"about": "In Å, from the slab's nearest atom, with z along the outward normal.", "cell_ang": [[11.325, 0.0, 0.0], [0.0, 10.247, 0.0], [0.0, 0.0, 34.0]], "adsorbate": ["Al -0.02 -0.37 1.78", "C -1.30 -2.91 2.43", "C -0.08 -2.47 1.62", "H -1.23 -3.96 2.72", "H -1.43 -2.32 3.34", "H -2.22 -2.80 1.85", "H 0.10 -3.27 0.88", "H 0.84 -2.57 2.23", "C -1.92 1.85 2.08", "C -1.67 0.41 2.56", "H -2.10 1.83 1.00", "H -2.80 2.31 2.54", "H -1.07 2.51 2.27", "H -1.57 0.41 3.65", "H -2.55 -0.19 2.33", "C 2.02 1.70 2.18", "C 1.70 0.24 2.54", "H 2.01 1.82 1.09", "H 1.30 2.40 2.59", "H 3.02 2.02 2.51", "H 1.68 0.14 3.63", "H 2.52 -0.40 2.19"], "nearest_atoms_of_the_slab": ["O 0.00 0.00 0.00", "Ti -0.02 -1.80 -0.75", "O -0.01 -3.64 -1.49", "Ti -1.90 3.40 -0.88", "O -1.90 1.46 -1.50", "Ti 1.88 3.40 -0.89", "O 3.77 -0.12 -0.06", "O 1.89 -2.23 -0.69", "O 1.88 1.46 -1.49", "O -3.79 2.90 -0.71", "O -1.92 -2.23 -0.71", "O -3.78 -0.12 -0.06", "O 3.77 2.90 -0.70", "O 1.86 -5.22 -0.05", "O -0.01 2.91 -0.72", "O -1.88 -5.22 -0.05", "Ti 1.89 -4.07 -1.48", "Ti -3.78 1.06 -1.48", "Ti 3.76 1.06 -1.47", "Ti -1.91 -4.07 -1.48", "Ti -3.80 -1.72 -0.92", "Ti -0.01 1.08 -1.53", "Ti 3.77 -1.72 -0.92", "O -3.79 -3.69 -1.47"]}}, "orbital_levels_from_the_vacuum_eV": {"about": "A thin slab's edges differ from a thick crystal's, and may be those of either face. An empty level within 1.2 eV of the vacuum is left out.", "r²SCAN+rVV10": {"clean_slab_over_the_whole_zone": {"highest_filled": -7.73, "lowest_empty": -4.96}, "free_adsorbate": {"highest_filled": -5.91}, "clean_slab_on_the_mesh": {"highest_filled": -7.85, "lowest_empty": -4.96}, "with_the_adsorbate_on_the_mesh": {"highest_filled": -5.72, "lowest_empty": -4.88, "shares_of_those_on_the_adsorbate": [0.97, 0.0]}}, "HSE06": {"clean_slab_over_the_whole_zone": {"highest_filled": -8.46, "lowest_empty": -4.55}, "free_adsorbate": {"highest_filled": -6.54}, "clean_slab_on_the_mesh": {"highest_filled": -8.58, "lowest_empty": -4.55}, "with_the_adsorbate_on_the_mesh": {"highest_filled": -6.29, "lowest_empty": -4.53, "shares_of_those_on_the_adsorbate": [0.97, 0.0]}}}, "notes_on_the_results": {"doubts": ["In the product from another start the highest filled level lies on the slab, and in HSE06 is 3.7 eV above that of the clean one, when both are counted from the vacuum on the slab's far side. That is close to the clean one's gap on the relaxations' mesh (4.0 eV), given that a transfer of charge also shifts the bands. So electrons have probably gone into the slab's conduction band. That energy may then depend more than usual on the coverage and the functional, and a self-trapped state, which could be lower, wasn't searched for."]}, "runs_below": "They are those on the slab with its adsorbate, and any that ran out of memory. The references' had like inputs, and are left out with their warnings. The first steps were stopped after six on purpose, which the DFT code can call a failure.", "run_times": ["relaxations with a learned potential, and not DFT (166 atoms): 34 s on one shared H100.", "search for poses with the learned potential PET-MAD-S 1.6.0 and D3 (166 atoms): 2,917 s on 16 vCPUs (AMD EPYC).", "r²SCAN+rVV10 first steps from several poses in the DFT code, 4 runs (166 atoms): 300 to 754 s each on 8 vCPUs (AMD EPYC, Intel Xeon).", "r²SCAN+rVV10 relaxation, 6 runs (166 atoms): 62 to 522 s each on 8 vCPUs (AMD EPYC).", "r²SCAN+rVV10 single point, 4 runs (166 atoms): 287 to 820 s each on 8 vCPUs (AMD EPYC).", "rev-vdW-DF2 and RPBE single points, 2 runs (166 atoms): 79 to 87 s each on 8 vCPUs (AMD EPYC).", "HSE06 single point, 2 runs (166 atoms): 18 to 21 s each on one H200.", "ωB97M-V single point, 2 runs (166 atoms): 41 to 43 s each on one H200.", "r²SCAN+rVV10 single point (166 atoms): 1,033 s on 16 vCPUs (Intel Xeon).", "rev-vdW-DF2 single point (166 atoms): 103 s on 16 vCPUs (AMD EPYC).", "RPBE single point (166 atoms): 217 s on 16 vCPUs (Intel Xeon)."]}